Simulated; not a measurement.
{"formula": "Cs2MnF5", "space_group": "P4/mmm", "property": "band gap", "method": {"name": "HSE06, without phonons or spin–orbit coupling", "program": "dft", "known_error": "In our tests on 44 magnetic insulators of 3d metals, HSE06 missed the measured gap, mostly an edge of absorption, by 0.7 eV on average, and was usually too wide."}, "notes": ["Whether the gap is direct is judged in the zone of the magnetic cell, which is twice as large as the crystal's primitive cell and folds its bands.", "Excitations within a partly filled d shell can absorb light far below this gap.", "The remaining notes are on the crystal's structure and ground state.", "r²SCAN+U can choose the wrong magnetic order, or give one to a crystal that really has none."], "values": {"band_gap_eV": 4.16, "gap_type": "indirect, but nearly direct", "least_direct_gap_eV": 4.19, "sizes_of_the_largest_moments_within_atomic_spheres_μB": {"Mn": 3.29}}, "structure": {"cell": {"a": 6.382, "c": 4.268}, "sites": [["Cs", "2e", 0, 0.5, 0.5], ["Mn", "1a", 0, 0, 0], ["F", "1b", 0, 0, 0.5], ["F", "4j", 0.2068, 0.2068, 0]], "relaxed_in": "r²SCAN+U (U = 1.7 eV on Mn)", "starting_structure": "a calculated one from the Materials Project"}, "ground_state": {"method": "r²SCAN+U", "program": "dft", "energy_above_hull_meV_per_atom": 0, "band_gap_eV": 2.37, "magnetic_order": "antiferromagnetic"}, "notes_on_the_results": {"notes": ["The remaining notes are on the crystal's structure and ground state.", "An estimate puts this formula's other structure higher. It rests on a stored DFT result in the DFT code's r²SCAN+U+rVV10, shifted by a fit to the scale of the DFT code's r²SCAN+U. Only the shift depends on a structure that a learned potential relaxed."]}, "run_times": {"this_property": ["HSE06 single point with band energies (16 atoms, 3×3×3 k-mesh, bands at 5 k-points, spin-polarised): 36 s on 16 vCPUs (AMD EPYC)."]}}